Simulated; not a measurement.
{"fragment": "SiH2N(C(CH3)(NCH3))(CH3)", "formula": "SiC4H11N2", "face": "IrSi(011)", "about": "Part of a network of reactions for the thermal atomic layer deposition of IrSi on itself. The slab was cut from the crystal at rev-vdW-DF2's lattice (a = 5.556, b = 3.295, c = 6.265 Å), and is 7.4 Å thick, with its lowest 50% of atoms held and Si outermost. In rev-vdW-DF2 it had the lowest surface energy, by only 1 to 3%, of 38 endings of 9 low-index faces that aren't polar, each in its smallest cell, at chemical potentials midway between those of the film's equilibria with its two neighbouring solids. In rev-vdW-DF2's tests of this slab with Cl, CO and an adatom, a finer k-mesh than the energies' moved an energy of adsorption by up to 0.03 eV (1.6%), and more held layers by 0.07 eV (4.1%), where the percentages are of those energies' mean size.", "method": "Plane-wave PAW DFT. rev-vdW-DF2 made the structures and vibrations, from starts that learned potentials proposed, and r²SCAN+rVV10, optB88-vdW and RPBE are single points on those structures. optB88-vdW is close kin to rev-vdW-DF2, so their agreement shows little, and RPBE has no dispersion, so it binds large fragments too weakly. A star marks what is adsorbed. Each fragment is alone in its cell on a clean face, where a film that grows is crowded and rough. Energies are electronic, with no zero-point energy unless they say so. The slab is Ir48Si48, with its lowest 48 atoms held, in a cell of 1.57 nm² by 25 Å, with a dipole correction. Its k-mesh is 2×2 shifted for structures and 2×2 shifted for energies, which are extrapolated from a Gaussian smearing of 0.2 eV. Each energy had a search for lower electronic states. rev-vdW-DF2's also tested for a magnet, and the other methods have spin only where it found one. Free molecules and solids were relaxed in rev-vdW-DF2 too, in cells and meshes of their own, and each method has one cutoff for them and the slab. Atoms count as bonded within 1.22 times the sum of their covalent radii plus 0.1 Å, and hollows of different stacking aren't told apart. Wavenumbers are with the slab held still, so by the reduced mass the stretch of a bond to one of its atoms is too low, by up to about half where that atom is much the lighter.", "search": "The learned potential PET-MAD relaxed 112 starts, which were made by docking it at random sites. It then tried 96 changes to the lowest. Another learned potential relaxed 144 more starts. DFT relaxed 5 of the proposed structures.", "known_errors": ["Against 9 binding energies of H, O and small molecules on Ru, Rh and Ir, derived from measurements, the mean absolute error was 0.33 eV (29% of the mean size) in rev-vdW-DF2, 0.49 (43%) in r²SCAN+rVV10, 0.33 (29%) in optB88-vdW and 0.29 (25%) in RPBE. In rev-vdW-DF2, all of them were too strong. RPBE's error is mostly that of NH₃ and two alkanes, which it binds too weakly or not at all. In rev-vdW-DF2, 7 differences between them of over 0.2 eV (0.61 on average) were 25% off, and 100% had the right sign. So rev-vdW-DF2 missed our pass mark (0.2 eV and 25%, with differences under 50% off and 85% right in sign). Trends between faces are barely tested. No measured case had a halogen, a precursor or a large ligand, or was on Mo or a compound.", "A random 75 early fragments were searched again, about three times as hard and from another seed. In rev-vdW-DF2 that found a state over 0.1 eV lower (3% of a mean formation energy) in 6 of them, by at most 0.8 eV. The larger ones among them had had about 50 to 65 starts on PET-MAD, where later ones have 112."], "first_starts_that_became_something_else_on_PET-MAD": {"SiHN(C(CH3)(NCH3))(CH3)* + H*": 16, "CH3CNCH3* + SiH2NCH3*": 7, "[CH3][N]1[SiH]2[N]([CH3])[C]12[CH3]* + H*": 4, "SiN(C(CH3)(NCH3))(CH3)* + 2 H*": 2, "others": 4}, "formation_energy_eV": {"reaction": "4 CH4(g) + 2 NH3(g) + SiH4(g) → SiH2N(C(CH3)(NCH3))(CH3)* + 7.5 H2(g)", "rev-vdW-DF2": 1.15, "r²SCAN+rVV10": 1.25, "optB88-vdW": 1.2, "RPBE": 3.58, "range": "2.43 eV, 135% of their mean size (0.10 eV without RPBE)", "signs": "agree"}, "in_rev-vdW-DF2": {"bonded": "N to 1 Si; Si to 2 Ir; H to 1 Ir", "bonds_to_the_slab_Å": {"N5–Si(s)": [1.85], "Si16–Ir(s)": [2.33, 2.39], "H17–Ir(s)": [1.75]}, "own_bonds_Å": {"C1–N5": 1.47, "N5–C6": 1.34, "C6–C7": 1.5, "C6–N11": 1.34, "N11–C12": 1.47, "N11–Si16": 1.83, "Si16–H17": 1.74, "Si16–H18": 1.5}, "bader_charge_e": 0.38, "bader_charges_e": {"C1": 0.3, "N5": -1.38, "C6": 1.04, "C7": 0.02, "N11": -1.4, "C12": 0.31, "Si16": 2.21}, "work_function_eV": {"clean": 4.95, "with_it": 3.71}, "d_band_centre_of_the_bonded_atoms_when_clean_eV": -2.11, "largest_move_of_a_slab_atom_Å": 0.25, "poses_and_their_eV_above_it_on_the_structures_mesh": [["N to 1 Si; Si to 2 Ir; H to 1 Ir", 0.0], ["N to 1 Si; Si to 1 Ir", 0.1], ["N to 1 Si (×2); C to 1 Ir; Si to 1 Ir and 1 Si", 0.13], ["N to 1 Si (×2); C to 1 Ir; Si to 1 Ir and 1 Si", 0.32]], "structure_Å": "C1 0.00 0.00 2.65; H2 0.81 0.74 2.57; H3 0.32 -0.90 2.11; H4 -0.16 -0.27 3.70; N5 -1.25 0.47 2.03; C6 -2.08 1.26 2.73; C7 -1.56 2.04 3.90; H8 -2.04 1.75 4.84; H9 -1.78 3.11 3.73; H10 -0.48 1.94 4.01; N11 -3.37 1.41 2.38; C12 -4.16 2.44 3.07; H13 -3.80 3.45 2.82; H14 -4.15 2.30 4.16; H15 -5.20 2.37 2.73; Si16 -4.44 0.31 1.38; H17 -3.60 -1.21 1.34; H18 -5.35 -0.13 2.49; Si(s) -1.29 0.27 0.19; Ir(s) -5.37 1.03 -0.63; Ir(s) -3.33 -0.89 -0.36"}, "run_times": ["a search for a fragment's poses with the learned potential PET-MAD (114 atoms): 915 s on 16 vCPUs (Intel Xeon).", "relaxations with a learned potential, and not DFT (114 atoms): 18 s on one shared H100.", "rev-vdW-DF2 relaxation of a slab, 6 runs (96 to 114 atoms): 55 to 834 s each on 16 vCPUs (AMD EPYC, Intel Xeon).", "rev-vdW-DF2 single point on a slab, with a search for lower electronic states, 3 runs (96 to 114 atoms): 29 to 338 s each on 16 vCPUs (AMD EPYC).", "r²SCAN+rVV10 single point on a slab, with a search for lower electronic states, 2 runs (96 to 114 atoms): 116 to 239 s each on 16 vCPUs (AMD EPYC, Intel Xeon).", "optB88-vdW single point on a slab, with a search for lower electronic states, 2 runs (96 to 114 atoms): 31 to 137 s each on 16 vCPUs (AMD EPYC, Intel Xeon).", "RPBE single point on a slab, with a search for lower electronic states, 2 runs (96 to 114 atoms): 21 to 85 s each on 16 vCPUs (AMD EPYC, Intel Xeon).", "rev-vdW-DF2 force constants of an adsorbate by finite differences in the DFT code, 3 runs (114 atoms): 1,095 to 1,921 s each on 16 vCPUs (AMD EPYC, Intel Xeon)."]}